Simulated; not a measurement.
{"title": "CF₂ inserting into the Ge–Ge chain bond of (*Ge)(*GeH)₂GeH, on Ge(110), with one H on each top Ge atom", "sort": "insertion into a chain bond", "process": "chemical etching, by neutral molecules or atoms in a vacuum, with no ions, light or solvent", "equation": "(*Ge)(*GeH)₂GeH + CF₂(g) → (*Ge)(*GeH)GeH–CF₂–*GeH", "notation": "A star marks an atom that is bound to the rest of the solid, a dot a dangling bond, and (g) one molecule or atom in the gas.", "surface": "Ge(110), with one H on each top Ge atom.", "molecules": ["CF₂, difluorocarbene"], "series": [{"series": "An insertion into one of a surface atom's bonds (the surface: Ge(110), with one H on each top Ge atom; the site: 1; the bond: to *GeH (a chain bond); the atom's end groups: H; the atom's bonds to the solid: 3)", "what_changes": "the etchant", "here": "CF₂"}, {"series": "An insertion into one of a surface atom's bonds (the etchant: CF₂; the surface: Ge(110), with one H on each top Ge atom; the site: 1; the atom's end groups: H; the atom's bonds to the solid: 3; the kind of bond: one to the solid)", "what_changes": "the bond", "here": "to *GeH (a chain bond)"}, {"series": "An insertion into one of a surface atom's bonds (the etchant: CF₂; the atom's end groups: H; the atom's bonds to the solid: 3; the kind of bond: one to the solid)", "what_changes": "the surface and its site, and where an atom has unlike bonds the one that breaks", "here": "Ge(110), with one H on each top Ge atom; site 1; (*Ge)(*GeH)₂GeH; bond to *GeH (a chain bond)"}], "method": {"slab": "The slab was cut from the bulk crystal, with 5 atomic layers and an H-capped back. The lowest layer and its H are held. For this record DFT relaxed all but the 24 held atoms of the slab's 84 (Ge₆₀H₂₄), in a periodic cell of 12.00 by 11.31 Å at 90° (1.36 nm²) that is 25 Å high. The cell's sides and the held atoms' places were set beforehand, with our DFT code, another plane-wave PAW code.", "dft": "Plane-wave PAW DFT in VASP 6.6.1, with a cutoff of 500 eV, a 2×2 mesh of k-points shifted from Γ by 0.5 and 0.5 of a step, Gaussian smearing of 0.01 eV and a dipole correction. Each gas is one molecule in a box, at the same cutoff. The PAW datasets are VASP's C_GW_new, F_GW_new, Ge_GW, Ge_d and H_GW, whose projectors are applied in real space on slabs. Of an element's two, the one with the d shell as valence is for its atoms in the bonds that the search named, those that leave, those bound to N, O or F before the step, and a gas's. Structures were converged on r²SCAN+rVV10's own forces, to 0.03 eV/Å unless a doubt says otherwise, by our optimiser, in which a learned potential only chooses the next point. Each energy is then a single point from a fresh start, with its total moment held at a whole number. Where a closed shell on a slab had orbitals that polarise easily, or a narrow gap, a start with opposed moments was tried too, and a triplet if that won, if the gap was narrow or, in r²SCAN+rVV10, if one atom had filled and empty levels close together. A molecule with a small gap was tried at other total moments. Other methods began from r²SCAN+rVV10's moments, and on a slab kept an open shell's total. The lowest state is given, and that search can miss a lower one. The values in HSE06-D3(BJ), rev-vdW-DF2 and RPBE are such single points on r²SCAN+rVV10's structures, and not those methods' own minima or saddles. RPBE has no dispersion term, so can put a state that dispersion binds, as it does a large adsorbed molecule, far too high. Short launches in RPBE start each run, seed its spins, and print the charges of r²SCAN+rVV10's orbitals, which they then hold still. Their energies and forces, of which VASP can warn, aren't used. HSE06's exact exchange is on VASP's coarser grid (PRECFOCK = Fast), which by an estimate puts about 1% of such cases off by 0.02 to 0.05 eV, or over 10% of a small value.", "search": "Paths were searched with the potential PET-MAD (PET-MAD-S 1.6, learned from r²SCAN without spin), with D3(BJ) added. From 2 choices of reacting atoms it relaxed 97 poses with the bonds half made, tried to climb from 5 of them to saddles, and drove the bonds from 10 other starts, and found 12 paths, repeats included. 4 of the lowest paths were then tried in DFT. The record gives one that runs downhill from the gas if there is one, and otherwise the lowest, preferring those without side reactions. Each saddle has a negative curvature in DFT, and was followed down on both sides. A lower path, or another reaction altogether, may exist. Any barrier between the gas and the path's start wasn't searched for in DFT. Beside those counts, a second search from 22 new starts, with another learned potential, offered DFT two further paths. The path that is given came from it. The lowest product was also sought by a second search, from new starts.", "clusters": "A value “on a cluster” is the slab's in HSE06-D3(BJ), plus the named method's less HSE06-D3(BJ)'s on CH14F2Ge6, which is cut from each structure around the reacting atoms, with H on its 10 cut bonds. A gas is its own cluster. Those runs are PySCF's, all-electron and scalar-relativistic (X2C), with density fitting and no counterpoise correction. The functionals are in x2c-TZVPPall with added diffuse functions, and the VV10 and rVV10 terms are evaluated on densities that were converged without them. Whatever the cluster leaves out, such as most of a molecule's binding by dispersion, stays the hybrid's. As a test of the cut, the change from r²SCAN+rVV10 to HSE06-D3(BJ) in the barrier differs by 0.04 eV between cluster and slab, or 7% of that value. In six steps of deposition, ωB97M-V's values on a cluster lay a mean 0.07 eV (6%) from its values on the whole slab in our DFT code, mostly binding more, and 0.19 eV (25%) for one adsorption.", "zero_point_terms": "They are harmonic, from the vibrations of 13 atoms at and around the reacting bonds, with all the others held. DFT's are from central differences of 0.03 Å, which soften the turning of an X–H, so that a free H₂'s or HF's reads up to about 200i cm⁻¹. "}, "known_errors": ["Where 17 saddles from the same search were set against experiments, mostly for small molecules on silicon and metals, r²SCAN+rVV10's energy from the gas was off by 0.38 eV on average (70% of their mean size), and too low in 16. Against seven measured activation energies of eliminations from silanes, halodisilanes and germanes in the gas, r²SCAN+rVV10 with zero-point terms was off by 0.18 eV on average (8%), and missed our mark on the changes between like reactions (0.28 eV off, or about 100% of their mean size). On those molecules ωB97M-V (7%) and CCSD(T) (5%) met our marks. These checks, and any counts of repeated searches, are from calculations in our DFT code, another code. The quickest 26 of 28 steps that were searched afresh in both codes had the same sort of outcome, though in one a search found only a part of the path. Their r²SCAN+rVV10 barriers and other energies differed by a mean 0.018 eV (under 2%), and by at most 0.05 eV but for two reaction energies (0.13 and 0.28 eV), whose searches probably found different products. The other 2 weren't compared.", "In a random 44 steps with a whole barrier, a harder search from another seed moved that by a mean 0.04 eV (3%), and lowered no highest saddle by over 0.05 eV, but in two it found only a barrier 0.3 or 0.5 eV (5 or 48%) higher. Of eight with a partial or stray path, it lowered one by 1.05 eV (75% of those barriers' mean). Of 11 with no barrier, it gave a saddle in one. ", "Energies are electronic ones, extrapolated to no smearing, with no zero-point, thermal or entropy terms and no spin–orbit coupling. They hold for this slab and coverage, and the slab's size wasn't varied for this case."], "doubts": ["Some of these results are doubtful; see the notes after them."], "reacting_bonds": {"mechanism_searched": "The bond parts, and CF₂ bridges its two atoms.", "site_and_mechanism": "directly", "bonds_to_form": ["Ge49–C85", "Ge57–C85"], "bonds_to_break": ["Ge49–Ge57"]}, "outcome": "One saddle was found on the path.", "values": [{"quantity": "barrier", "definition": "The energy of the saddle less that of the path's start.", "eV": {"r²SCAN+rVV10": 0.63, "HSE06-D3(BJ)": 0.84, "rev-vdW-DF2": 0.52, "RPBE": 0.78, "ωB97M-V on a cluster": 1.21}, "agreement": "The slab's 3 methods with dispersion span 0.32 eV, or 51% of r²SCAN+rVV10's value.", "zero_point_term_to_add_eV": {"r²SCAN+rVV10": 0.03}}, {"quantity": "saddle's energy from the gas", "definition": "The energy of the saddle less that of the reactants apart. It's negative where the saddle lies below the gas's level.", "eV": {"r²SCAN+rVV10": 0.47, "HSE06-D3(BJ)": 0.69, "rev-vdW-DF2": 0.37, "RPBE": 0.85, "ωB97M-V on a cluster": 1.06}, "agreement": "The slab's 3 methods with dispersion agree on the sign, and span 0.32 eV, or 68% of r²SCAN+rVV10's value. RPBE, without dispersion, has the same sign as r²SCAN+rVV10.", "zero_point_term_to_add_eV": {"r²SCAN+rVV10": 0.05}}, {"quantity": "reverse barrier", "definition": "The energy of the saddle less that of the path's end.", "eV": {"r²SCAN+rVV10": 1.77, "HSE06-D3(BJ)": 1.91, "rev-vdW-DF2": 1.52, "RPBE": 1.36, "ωB97M-V on a cluster": 2.17}, "agreement": "The slab's 3 methods with dispersion span 0.39 eV, or 22% of r²SCAN+rVV10's value.", "zero_point_term_to_add_eV": {"r²SCAN+rVV10": -0.06}}, {"quantity": "largest rise", "definition": "Each method's own largest rise from one state to a later one, between the reactants and the products, among the states that it calculated. In r²SCAN+rVV10 it's from the path's start to the saddle.", "eV": {"r²SCAN+rVV10": 0.63, "HSE06-D3(BJ)": 0.84, "rev-vdW-DF2": 0.52, "RPBE": 0.85, "ωB97M-V on a cluster": 1.21}, "agreement": "The slab's 3 methods with dispersion span 0.32 eV, or 51% of r²SCAN+rVV10's value.", "zero_point_term_to_add_eV": {"r²SCAN+rVV10": 0.03}}, {"quantity": "adsorption energy", "definition": "The energy of the path's start less that of the reactants apart. It's negative where the gas binds, before it reacts. Only places near the reacting sites were searched.", "eV": {"r²SCAN+rVV10": -0.17, "HSE06-D3(BJ)": -0.14, "rev-vdW-DF2": -0.15, "RPBE": 0.07, "ωB97M-V on a cluster": -0.14}, "agreement": "The slab's 3 methods with dispersion agree on the sign, and span 0.03 eV, or 18% of r²SCAN+rVV10's value. RPBE, without dispersion, has the opposite sign to r²SCAN+rVV10.", "zero_point_term_to_add_eV": {"r²SCAN+rVV10": 0.02}}, {"quantity": "reaction energy", "definition": "The energy of the path's end less that of the reactants apart. It's negative where the step releases energy. The product is the minimum in which this path ends, and may not be the lowest.", "eV": {"r²SCAN+rVV10": -1.31, "HSE06-D3(BJ)": -1.22, "rev-vdW-DF2": -1.15, "RPBE": -0.5, "ωB97M-V on a cluster": -1.11}, "agreement": "The slab's 3 methods with dispersion agree on the sign, and span 0.16 eV, or 12% of r²SCAN+rVV10's value. RPBE, without dispersion, has the same sign as r²SCAN+rVV10.", "zero_point_term_to_add_eV": {"r²SCAN+rVV10": 0.11}}], "rate_constants": {"about": "log₁₀ of rates in s⁻¹ over one saddle at one site, by harmonic transition-state theory. Each takes its method's energies, and r²SCAN+rVV10's quantum vibrations of the atoms that the zero-point terms cover, with those under 50 cm⁻¹ raised to that. The spread is that of the methods with dispersion. It isn't the whole error, since tunnelling, other paths, anharmonic motion and the other atoms' entropy are left out. None is given where a barrier is too low for the theory, or from a molecule that the method binds by under 3kT. They haven't been checked against measurements, and aren't rates of growth or etching.", "tables": [{"of": "From the gas over the saddle. It's for a free site and an ideal gas at 1 Torr, and holds while adsorbed molecules mostly desorb again. None is given where they would mostly fill the site.", "rates": [{"celsius": 25, "log10_per_second": {"r²SCAN+rVV10": -7.8, "HSE06-D3(BJ)": -11.6, "rev-vdW-DF2": -6.2, "RPBE": -14.3, "ωB97M-V on a cluster": -17.9}, "spread_in_decades": 11.7}, {"celsius": 250, "log10_per_second": {"r²SCAN+rVV10": -3.8, "HSE06-D3(BJ)": -6.0, "rev-vdW-DF2": -2.9, "RPBE": -7.5, "ωB97M-V on a cluster": -9.6}, "spread_in_decades": 6.7}, {"celsius": 600, "log10_per_second": {"r²SCAN+rVV10": -1.6, "HSE06-D3(BJ)": -2.9, "rev-vdW-DF2": -1.0, "RPBE": -3.8, "ωB97M-V on a cluster": -5.0}, "spread_in_decades": 4.0}]}, {"of": "From the path's start over the saddle. The molecule can desorb instead, so this doesn't rank gases by how readily they react.", "rates": [{"celsius": 25, "log10_per_second": {"r²SCAN+rVV10": 0.1, "HSE06-D3(BJ)": -3.4, "rev-vdW-DF2": 1.9, "RPBE": null, "ωB97M-V on a cluster": -9.6}, "spread_in_decades": 11.5}, {"celsius": 250, "log10_per_second": {"r²SCAN+rVV10": 4.7, "HSE06-D3(BJ)": null, "rev-vdW-DF2": null, "RPBE": null, "ωB97M-V on a cluster": null}}]}, {"of": "Backwards from the path's end over the saddle.", "rates": [{"celsius": 25, "log10_per_second": {"r²SCAN+rVV10": -15.7, "HSE06-D3(BJ)": -18.1, "rev-vdW-DF2": -11.5, "RPBE": -8.7, "ωB97M-V on a cluster": -22.5}, "spread_in_decades": 11.0}, {"celsius": 250, "log10_per_second": {"r²SCAN+rVV10": -3.0, "HSE06-D3(BJ)": -4.3, "rev-vdW-DF2": -0.5, "RPBE": 1.1, "ωB97M-V on a cluster": -6.8}, "spread_in_decades": 6.3}, {"celsius": 600, "log10_per_second": {"r²SCAN+rVV10": 3.8, "HSE06-D3(BJ)": 3.0, "rev-vdW-DF2": 5.3, "RPBE": 6.2, "ωB97M-V on a cluster": 1.5}, "spread_in_decades": 3.8}]}]}, "notes": ["A separate search over sites and conformers found no product of this equation alone that lies more than 0.05 eV below this path's."], "states": {"about": "All of these are r²SCAN+rVV10's, unless a key names another method. An atom's number is its place in the cell, and a bonded neighbour is any atom within about 1.3 times the sum of the covalent radii, which at a saddle can be a mere contact. Energies count from the surface before the step, with any arriving gas far away. An imaginary wavenumber is from DFT's curvature along a direction that the optimiser's model gave, so its size is roughly a lower limit. Stiff vibrations are the harmonic ones above 1300 cm⁻¹, of the atoms around the reacting bonds alone. A slab's gap and edges are those of the whole thin slab at its k-points, surface states and underside included, so they aren't the material's own. Those points omit Γ, so they can overstate even the slab's gap, and serve only to compare states. Where a molecule has no bound empty level, its LUMO is a state of its box. The dipole is the whole cell's, and is positive where its positive end is on top. Bader's charges are left out where their basins were doubtful, and on a slab with covalent bonds between like atoms, where their signs can mislead. Hirshfeld's are on another scale, and are usually several times smaller. ", "in_order": [{"state": "the surface before the step", "is": "a minimum", "lengths_Å": {"Ge49–Ge57": 2.43}, "stiff_vibrations_per_cm": [2039, 2040, 2044, 2063], "bonded_neighbours_Å": {"Ge49": "H73 1.54, Ge55 2.43, Ge57 2.43, Ge45 2.44", "Ge57": "H81 1.54, Ge49 2.43, Ge51 2.43, Ge40 2.44"}, "hirshfeld_charges_e": {"Ge49": 0.06, "Ge57": 0.06}, "gap_eV": {"r²SCAN+rVV10": 2.13, "HSE06-D3(BJ)": 2.47}, "band_edges_from_the_vacuum_eV": {"r²SCAN+rVV10": {"highest_filled": -4.97, "lowest_empty": -2.84}, "HSE06-D3(BJ)": {"highest_filled": -5.13, "lowest_empty": -2.66}}, "dipole_e_Å": 0.0}, {"state": "the arriving gas", "is": "a molecule of CF₂", "bonded_neighbours_Å": {"C85": "F87 1.31, F86 1.31"}, "hirshfeld_charges_e": {"C85": 0.11}, "homo_lumo_gap_eV": {"r²SCAN+rVV10": 4.25, "HSE06-D3(BJ)": 5.7}}, {"state": "the path's start", "is": "a minimum", "energy_eV": -0.17, "lengths_Å": {"Ge49–C85": 3.5, "Ge57–C85": 3.52, "Ge49–Ge57": 2.43}, "stiff_vibrations_per_cm": [2018, 2040, 2056, 2078], "bonded_neighbours_Å": {"Ge49": "H73 1.55, Ge55 2.43, Ge57 2.43, Ge45 2.44", "Ge57": "H81 1.54, Ge49 2.43, Ge51 2.43, Ge40 2.44", "C85": "F86 1.31, F87 1.31"}, "hirshfeld_charges_e": {"Ge49": 0.05, "Ge57": 0.05, "C85": 0.14}, "gap_eV": {"r²SCAN+rVV10": 1.56, "HSE06-D3(BJ)": 2.21}, "dipole_e_Å": 0.05}, {"state": "the saddle", "is": "a saddle", "energy_eV": 0.47, "lengths_Å": {"Ge49–C85": 2.58, "Ge57–C85": 2.02, "Ge49–Ge57": 2.79}, "angles_deg": {"Ge57–Ge49–C85": 44, "Ge49–Ge57–C85": 63}, "imaginary_wavenumber_per_cm": 251, "stiff_vibrations_per_cm": [1974, 1987, 2048, 2076], "bonded_neighbours_Å": {"Ge49": "H73 1.55, Ge55 2.42, Ge45 2.45, Ge57 2.79", "Ge57": "H81 1.55, C85 2.02, Ge51 2.43, Ge40 2.61, Ge49 2.79", "C85": "F86 1.32, F87 1.33, Ge57 2.02"}, "hirshfeld_charges_e": {"Ge49": 0.04, "Ge57": 0.12, "C85": 0.11}, "gap_eV": {"r²SCAN+rVV10": 1.53, "HSE06-D3(BJ)": 1.94}, "dipole_e_Å": -0.02}, {"state": "the path's end", "is": "a minimum", "energy_eV": -1.31, "lengths_Å": {"Ge49–C85": 2.0, "Ge57–C85": 2.0, "Ge49–Ge57": 3.38}, "stiff_vibrations_per_cm": [2062, 2065, 2076, 2097], "bonded_neighbours_Å": {"Ge49": "H73 1.54, C85 2.00, Ge55 2.40, Ge45 2.45", "Ge57": "H81 1.54, C85 2.00, Ge51 2.40, Ge40 2.45", "C85": "F86 1.38, F87 1.38, Ge49 2.00, Ge57 2.00"}, "hirshfeld_charges_e": {"Ge49": 0.11, "Ge57": 0.11, "C85": 0.03}, "gap_eV": {"r²SCAN+rVV10": 2.12, "HSE06-D3(BJ)": 2.46}, "dipole_e_Å": -0.25}]}, "structures": {"about": "Positions in Å of the reacting groups and the atoms that hold them, with the vacuum along +z. The minima and saddles are r²SCAN+rVV10's. The slab is periodic in its plane, so two bonded atoms may be printed a cell apart.", "the path's start": "Ge40 8.00 4.23 13.25; Ge45 6.00 0.00 13.22; Ge49 6.00 1.43 15.19; Ge51 10.00 1.42 15.23; Ge55 4.00 2.82 15.21; Ge57 8.00 2.81 15.24; H73 5.96 0.49 16.43; H81 7.98 3.73 16.47; C85 7.51 1.24 18.35; F86 7.49 0.01 18.81; F87 6.53 1.84 18.98", "the saddle": "Ge40 7.94 4.10 13.34; Ge45 6.04 0.01 13.21; Ge49 5.91 1.35 15.25; Ge51 10.15 1.36 15.24; Ge55 4.02 2.87 15.19; Ge57 8.25 2.83 15.60; H73 5.49 0.32 16.33; H81 8.51 4.16 16.37; C85 7.49 1.90 17.22; F86 7.68 0.63 17.57; F87 6.54 2.40 18.01", "the path's end": "Ge40 7.99 4.24 13.27; Ge45 6.01 0.00 13.27; Ge49 5.60 1.17 15.39; Ge51 10.10 1.39 15.17; Ge55 3.90 2.85 15.18; Ge57 8.40 3.07 15.39; H73 5.05 0.10 16.35; H81 8.95 4.14 16.35; C85 7.00 2.12 16.45; F86 7.64 1.23 17.29; F87 6.36 3.01 17.29"}, "notes_on_the_results": {"doubts": ["One of the potential's lowest adsorbed complexes reacted as DFT relaxed it, by this step or another, so there may be a way with no barrier."]}, "run_times": ["search for the step's paths with the learned potential PET-MAD and D3(BJ) (87 atoms): 1,212 s on 16 vCPUs (AMD EPYC).", "starts for a second search with the learned potential PET-MAD and D3(BJ) (87 atoms): 124 s on 8 vCPUs (AMD EPYC).", "searches for saddles and their ends with a learned potential, and not DFT (87 atoms): 11 s on one shared H100.", "single points on a second search's paths with the learned potential PET-MAD and D3(BJ) (87 atoms): 47 s on 4 vCPUs (AMD EPYC).", "search for the lowest product with the learned potential PET-MAD and D3(BJ) (87 atoms): 176 s on 16 vCPUs (AMD EPYC).", "first guesses at the step's saddles with the learned potential PET-MAD and D3(BJ) (87 atoms): 117 s on 16 vCPUs (AMD EPYC).", "relaxations with a learned potential, and not DFT (87 atoms): 26 s on one shared H100.", "checks of the proposed structures with the learned potential PET-MAD and D3(BJ) (87 atoms): 21 s on 8 vCPUs (AMD EPYC).", "single points of a molecule or a capped cluster in HSE06-D3(BJ), ωB97M-V, r²SCAN+rVV10, in a triple-zeta basis, in PySCF, 4 runs (20 to 23 atoms): 187 to 224 s each on 16 vCPUs (AMD EPYC).", "single points of a molecule or a capped cluster in HSE06-D3(BJ), ωB97M-V, r²SCAN+rVV10, in a triple-zeta basis, in PySCF (3 atoms): 28 s on 8 vCPUs (AMD EPYC)."]}